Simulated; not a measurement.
{"formula": "Hf8In2C3N3", "space_group": "P-3m1", "property": "orbital make-up of the electronic states", "method": {"name": "r²SCAN, with Löwdin's projections of the states", "program": "our DFT code", "known_error": "In our tests on 61 crystals, our DFT code and VASP agreed within 0.05 eV on a centre and 1 point on a share nine times in ten, but another choice of orbitals often changes a share by 10 to 60% of itself, and typically moves a centre by 0.1 eV, or by 0.3 for an early metal's d and 0.7 for a metal's p."}, "notes": ["Our DFT code projects the states on free atoms' orbitals, made orthogonal by Löwdin's method, and our own script averages over energy, so counts and shares are approximate.", "A shell's centre is the mean energy of the middle 80% of its filled states, over all its element's atoms, and its marks are the means around their 10% and 90% points. Its count includes its share of the bonds, so a formally empty shell has one too.", "What a shell has below the lowest energy that is counted, as in the 2s bands of N, O and F, is left out, so its count can be short.", "Energies are from the Fermi level, and states are counted down to −12 eV, or −17 for In 5s. A shell may have gaps between its marks, so its centre is a mean and needn't be a level. Weight in a distant band can pull a mark far out, and the centre too.", "Densities of states are of both spins, and are converged to about 5%, except beside narrow peaks and in dips. Those at the Fermi level are averaged over about 0.1 eV, so beside a steep edge they take in its tail.", "The rest of the states lies in shells that aren't named, such as most elements' outer s, or in no orbital, as between the atoms. Most metals' empty p shells aren't projected on, so their neighbours' counts and shares take in part of that weight.", "These states are calculated without spin–orbit coupling, which would split Hf 5d and In 5p."], "structure": {"cell": {"a": 3.274, "c": 25.149}, "sites": [["Hf", "2c", 0, 0, 0.1544], ["Hf", "2c", 0, 0, 0.3499], ["Hf", "2d", "1/3", "2/3", 0.0512], ["Hf", "2d", "1/3", "2/3", 0.4474], ["In", "2d", "1/3", "2/3", 0.2532], ["C", "1a", 0, 0, 0], ["C", "2d", "1/3", "2/3", 0.891], ["N", "1b", 0, 0, 0.5], ["N", "2d", "1/3", "2/3", 0.6013]], "relaxed_in": "r²SCAN", "starting_structure": "a calculated one from the Open Quantum Materials Database"}, "values": {"filled_shells": {"Hf 5d": {"electrons_per_atom": 2.7, "centre_eV": -3.61, "lower_mark_eV": -8.0, "upper_mark_eV": -0.8}, "In 5s": {"electrons_per_atom": 1.1, "centre_eV": -5.78, "lower_mark_eV": -8.6, "upper_mark_eV": -2.4}, "In 5p": {"electrons_per_atom": 2.2, "centre_eV": -2.94, "lower_mark_eV": -7.0, "upper_mark_eV": -1.1}, "C 2p": {"electrons_per_atom": 3.3, "centre_eV": -3.46, "lower_mark_eV": -5.3, "upper_mark_eV": -2.1}, "N 2p": {"electrons_per_atom": 4.1, "centre_eV": -5.94, "lower_mark_eV": -7.6, "upper_mark_eV": -4.2}}, "states_at_the_fermi_level_per_eV_per_atom": 0.22, "mean_states_per_eV_per_atom_in_ranges_from_the_fermi_level": {"−1.5 to 0 eV": 0.25, "−0.3 to 0 eV": 0.22, "0 to 0.3 eV": 0.27, "0 to 1.5 eV": 0.33}, "shares_at_the_fermi_level_percent": {"Hf 5d": 79, "In 5p": 8, "N 2p": 4, "C 2p": 3, "In 5s": 1, "the rest": 4}, "states_at_the_fermi_level_per_eV_per_atom_of_its_element": {"Hf 5d": 0.35, "In 5s": 0.021, "In 5p": 0.14, "C 2p": 0.036, "N 2p": 0.05}}, "ground_state": {"method": "r²SCAN", "program": "our DFT code", "energy_above_hull_meV_per_atom": 44, "magnetic_order": "none"}, "notes_on_the_results": {"notes": ["Within 1.5 eV of the Fermi level the density of states, per eV and atom and averaged over about 0.1 eV, is highest (0.52) at +0.90 eV. Within 1.5 eV of the Fermi level it is lowest (0.20) at −0.50 eV."]}, "run_times": {"this_property": ["Our DFT code, r²SCAN single point with density of states (16 atoms, 432 k-points, 1,587-point k-mesh for the density of states): 82 s on 16 vCPUs (Intel Xeon)."]}}